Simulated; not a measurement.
{"property": "segregation of a dopant, solute or vacancy to a planar fault", "host": "Ru", "host_structure": "hcp", "fault": "I2 stacking fault on (0 0 0 1)", "guest": "Hf on a site of Ru", "series": ["Guests on sites of Ru at the I2 stacking fault on (0 0 0 1) in hcp Ru"], "definition": "A segregation energy is that of the cell with the guest at a site, less that with it at the reference, 11.8 Å from the fault's middle. A negative one means that the fault binds the guest.", "method": "r²SCAN, with plane waves and PAW, in a fixed periodic cell of 144 sites, in which the faults lie 26 Å apart and the guest 9.4 Å from its images. The learned potential PET-MAD, which knows no charge, relaxed 15 starts, with the guest or its neighbours pushed off each site. r²SCAN relaxed every atom, from each ideal site, keeping each start's symmetry. The plane waves faded out smoothly about a cutoff of 450 eV, with Gaussian smearing of 0.2 eV, and energies are taken to zero width. It was relaxed on 4×4×1 k-points, and its energy is on 7×7×2. The DFT code's search for lower electronic states ran on each final structure, on the coarser mesh, and included magnetic ones. PBEsol and RPBE repeated the main sites as single points on r²SCAN's structures, at 360 and 360 eV. The structures were scaled by 0.996 for PBEsol and 1.011 for RPBE, which brings the pure host to that functional's own volume. There is no spin–orbit coupling, and no vibration or temperature. Neighbours are listed out to 3.22 Å, or to 1.22 times the nearest one's distance if that is more.", "known_errors": "No segregation energy has been checked directly. The changes that they imply in an intrinsic fault's energy missed their check against four measured alloys of Cu and Ag, with 5 to 10% of solute: all fell, as measured, but the median error was 75% (8 mJ/m²), and the three of Cu fell too far. Wider or longer cells, or denser k-meshes, moved the energies of ten substitutional solutes in nonmagnetic elemental metals by 0.005 eV (5%) on average, and at most by 0.02. Larger cells weren't tried in compounds. A search with three times the starts and no symmetry changed one of 13 cases drawn at random, none of them an interstitial, by over 0.01 eV. That was Ni in TiN, by 0.06, which can leave its site in several directions. A metal's expansion is an estimate, corrected by the finer mesh's stress and a guessed stiffness, and can differ by 0.05 Å from its relaxed structure's.", "segregation_energy_on_the_site_nearest_the_fault's_middle_eV": {"r2SCAN": -0.577, "PBEsol": -0.55, "RPBE": -0.535}, "agreement": "The methods agree on the sign. They span 0.042, or 8% of their mean size.", "sites": [{"height_ang": -1.11, "segregation_energy_eV": {"r2SCAN": -0.577, "PBEsol": -0.55, "RPBE": -0.535}, "r2SCAN": {"without_the_guest": {"stacking": "cubic", "neighbours_ang": "3 Ru at 2.643, 6 Ru at 2.704, 3 Ru at 2.720", "bader_charge_e": -0.01}, "neighbours_ang": "1 Ru at 2.740, 4 Ru at 2.752, 1 Ru at 2.765, 2 Ru at 2.781, 4 Ru at 2.787", "move_off_the_site_ang": 0.07, "bader_charge_e": 1.63, "segregation_on_the_coarser_mesh_eV": -0.575}}, {"height_ang": -3.25, "segregation_energy_eV": {"r2SCAN": -0.107, "PBEsol": -0.094, "RPBE": -0.099}, "r2SCAN": {"without_the_guest": {"stacking": "hexagonal", "neighbours_ang": "3 Ru at 2.627, 3 Ru at 2.643, 6 Ru at 2.704", "bader_charge_e": 0.01}, "neighbours_ang": "1 Ru at 2.712, 2 Ru at 2.721, 3 Ru at 2.729, 6 Ru at 2.745", "move_off_the_site_ang": 0.05, "bader_charge_e": 1.62, "segregation_on_the_coarser_mesh_eV": -0.121}}, {"height_ang": -5.36, "segregation_energy_eV": {"r2SCAN": 0.017}, "r2SCAN": {"without_the_guest": {"stacking": "hexagonal", "neighbours_ang": "3 Ru at 2.627, 3 Ru at 2.648, 6 Ru at 2.704", "bader_charge_e": 0.0}, "neighbours_ang": "3 Ru at 2.692, 3 Ru at 2.715, 6 Ru at 2.750", "move_off_the_site_ang": 0.01, "bader_charge_e": 1.6, "segregation_on_the_coarser_mesh_eV": 0.005}}, {"height_ang": -9.63, "segregation_energy_eV": {"r2SCAN": -0.007}, "r2SCAN": {"without_the_guest": {"stacking": "hexagonal", "neighbours_ang": "6 Ru at 2.643, 6 Ru at 2.704", "bader_charge_e": 0.0}, "neighbours_ang": "5 Ru at 2.709, 1 Ru at 2.712, 6 Ru at 2.750", "move_off_the_site_ang": 0.01, "bader_charge_e": 1.61, "segregation_on_the_coarser_mesh_eV": -0.014}}, {"height_ang": -11.76, "role": "the reference", "stands_at_eV": 0.0, "r2SCAN": {"without_the_guest": {"stacking": "hexagonal", "neighbours_ang": "6 Ru at 2.641, 6 Ru at 2.704", "bader_charge_e": 0.0}, "neighbours_ang": "3 Ru at 2.705, 3 Ru at 2.711, 6 Ru at 2.749", "move_off_the_site_ang": 0.01, "bader_charge_e": 1.61}}], "change_in_the_fault's_energy_for_each_percent_of_those_sites_mJ_per_m2": {"about": "It's an estimate for dilute guests spread at random, with no segregation. One part sums the energies on the 6 atomic planes of Ru nearest the fault, and is uncertain by about 1.1, from the reference alone. The other is from the fault's own stress, as each per cent changes the lattice by +0.156%, taken as alike along all axes.", "r2SCAN": -28.3, "its_parts": {"from_the_sites": -33.8, "from_the_lattice": 5.4}}, "relaxation_volume_at_the_reference_from_the_cell's_pressure_r2SCAN_ang3": 6.3, "clean_fault_r2SCAN": {"energy_mJ_per_m2": 661, "expansion_along_the_normal_ang": 0.08, "volume_for_each_site_ang3": 13.54}, "perfect_crystal_r2SCAN": {"space_group": "P6_3/mmc (194)", "unstrained_cell_to_which_the_indices_refer": {"a_ang": 2.704, "b_ang": 2.704, "c_ang": 4.263, "alpha": 90.0, "beta": 90.0, "gamma": 120.0}, "bulk_modulus_at_fixed_shape_and_sites_GPa": 338}, "structures_r2SCAN": {"about": "The atoms are those nearest the guest, in Å from it, with z along the fault's normal.", "cell_ang": [[8.113, -4.684, 0.0], [0.0, 9.368, 0.0], [-1.352, -0.781, 25.654]], "at_a_height_of_-1.11_ang": ["Hf 0.000 0.000 0.000", "Ru -1.357 -0.784 -2.247", "Ru 0.014 1.590 -2.243", "Ru 1.384 -0.783 -2.243", "Ru 0.024 -1.615 2.230", "Ru -1.387 0.828 2.230", "Ru 1.423 0.822 2.224", "Ru -1.396 -2.405 -0.063", "Ru -2.781 -0.006 -0.063", "Ru 1.406 -2.404 -0.062", "Ru -1.379 2.420 -0.062", "Ru 1.386 2.417 -0.063", "Ru 2.786 -0.008 -0.063", "Ru -2.658 -1.535 2.153", "Ru 2.698 -1.536 2.150", "Ru 0.019 3.105 2.150", "Ru 0.014 -3.097 -2.194", "Ru -2.675 1.561 -2.194", "Ru 2.705 1.562 -2.197", "Ru 0.013 0.008 -4.316", "Ru -1.345 -0.777 4.311", "Ru 0.011 1.572 4.313", "Ru 1.367 -0.776 4.313", "Ru -1.307 -3.878 2.171", "Ru -4.012 0.808 2.171", "Ru 1.350 -3.880 2.168", "Ru -2.685 3.109 2.168", "Ru -4.051 -2.339 -0.076", "Ru 0.005 4.684 -0.077", "Ru 4.059 -2.338 -0.077"], "at_the_reference": ["Hf 0.000 0.000 0.000", "Ru 1.381 0.797 2.185", "Ru 0.000 -1.596 2.184", "Ru -1.382 0.798 2.184", "Ru 1.375 0.794 -2.196", "Ru -0.003 -1.596 -2.193", "Ru -1.383 0.795 -2.193", "Ru -1.380 -2.376 -0.006", "Ru -2.748 -0.007 -0.006", "Ru 1.368 2.385 -0.005", "Ru 2.749 -0.008 -0.005", "Ru 1.382 -2.377 -0.005", "Ru -1.367 2.385 -0.005", "Ru 2.697 -1.559 2.125", "Ru -0.001 3.115 2.125", "Ru -2.699 -1.558 2.124", "Ru 2.692 -1.560 -2.136", "Ru -0.005 3.112 -2.136", "Ru -2.702 -1.560 -2.136", "Ru 0.001 0.001 4.252", "Ru -0.004 -0.002 -4.259", "Ru 2.704 3.119 -2.148", "Ru 4.053 0.782 -2.148", "Ru -1.350 -3.907 2.137", "Ru 1.349 -3.907 2.138", "Ru -4.058 0.784 2.137", "Ru -2.709 3.122 2.138", "Ru 1.346 -3.909 -2.148", "Ru -2.713 3.120 -2.148", "Ru 0.001 -4.681 -0.006"]}, "run_times": ["r²SCAN relaxation of the perfect crystal, in the DFT code (2 atoms): 19 s on 8 vCPUs (AMD EPYC).", "r²SCAN relaxation of a fault, with single points of it and of the perfect crystal, in the DFT code (12 atoms): 246 s on 16 vCPUs (AMD EPYC).", "a search of a guest's sites and forms on the learned potential PET-MAD (144 atoms): 49 s on 16 vCPUs (Intel Xeon).", "r²SCAN runs of the wide cell without a guest, in the DFT code, 2 runs (144 atoms): 119 to 395 s each on 16 vCPUs (AMD EPYC).", "r²SCAN relaxation and single point of a guest at one site, in the DFT code, 5 runs (144 atoms): 2,232 to 3,302 s each on 16 vCPUs (AMD EPYC).", "PBEsol search for the perfect crystal's volume, in the DFT code (2 atoms): 7 s on 8 vCPUs (AMD EPYC).", "PBEsol single points on r²SCAN's structures, in the DFT code, 3 runs (144 atoms): 861 to 1,026 s each on 16 vCPUs (AMD EPYC).", "RPBE search for the perfect crystal's volume, in the DFT code (2 atoms): 9 s on 8 vCPUs (AMD EPYC).", "RPBE single points on r²SCAN's structures, in the DFT code, 3 runs (144 atoms): 719 to 790 s each on 16 vCPUs (AMD EPYC)."]}